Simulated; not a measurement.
{"formula": "TaNbCrMn", "space_group": "P4mm", "property": "relaxed structure and formation energy", "method": {"name": "r²SCAN", "program": "dft", "known_error": "On magnetic metals in our tests, it missed measured formation enthalpies by 0.08 eV per atom and volumes by 2% on average. Its competing phases and elements may have used any of our builds. Put on one zero, their energies agreed within 0.13 meV per atom in nine of ten, but about one magnetic run in fifty ended in another state."}, "notes": ["A learned potential took the relaxation's first steps, and DFT finished it. No distortion of lower symmetry was looked for, except any that an order of spins or orbitals brings, so the crystal may be unstable against one.", "The values with spin–orbit coupling rest on a further run, with no atom moved and the spins started along c. All the others leave it out.", "The hull is built from a list of measured and predicted phases of these elements, in the same method. Most of those were relaxed by a learned potential and then loosely by DFT, which in a few left the potential's cell as it was.", "In our tests the cohesive energies of 22 transition metals missed by 0.4 eV per atom on average, and a compound carries its elements' errors in proportion.", "The states at the Fermi level are averaged over about 0.1 eV.", "Our list of phases has no other structure of this formula, so none was compared.", "r²SCAN puts the magnetic metals Cr, Fe and Co too low in energy beside many of their compounds, so one that has been made can seem unstable, most of all where that element is among its competing phases. In our tests, the formation energies of CoSb, Co₂P, Zr₂Co, HfCo₂, FeGe, FeSi and Cr₃Si lay about 0.1 to 0.2 eV per atom above measured ones, but those of Pt's alloys with Cr or Fe (CrPt₃, FePt, FePt₃ and Fe₃Pt) lay about as far below.", "r²SCAN can give a metal moments that are too large, or that the real one lacks, and can choose the wrong order."], "structure": {"cell": {"a": 3.068, "c": 6.164}, "sites": [["Ta", "1a", 0, 0, 0], ["Nb", "1a", 0, 0, 0.4944], ["Cr", "1b", 0.5, 0.5, 0.747], ["Mn", "1b", 0.5, 0.5, 0.2466]], "relaxed_in": "r²SCAN", "before_relaxation": {"source": "a calculated one from the Alexandria database", "space_group": "P4mm", "cell": {"a": 3.081, "c": 6.176}, "sites": [["Ta", "1a", 0, 0, 0], ["Nb", "1a", 0, 0, 0.4978], ["Cr", "1b", 0.5, 0.5, 0.7489], ["Mn", "1b", 0.5, 0.5, 0.2479]]}}, "values": {"formation_energy_eV_per_atom": 0.031, "energy_above_hull_meV_per_atom": 96, "cohesive_energy_eV_per_atom": 5.25, "band_gap_eV": 0.0, "states_at_fermi_level_per_eV_per_atom": 0.46, "unenhanced_sommerfeld_coefficient_mJ_per_K2_per_mol_of_atoms": 1.1, "density_g_per_cm3": 10.9, "volume_Å3_per_atom": 14.5, "magnetic_order": "ferromagnetic", "kind_of_order_is_decided_in_this_method": true, "net_moment_μB_per_formula_unit": 0.71, "formation_energy_with_spin_orbit_eV_per_atom": 0.024, "band_gap_with_spin_orbit_eV": 0.0, "states_at_fermi_level_with_spin_orbit_per_eV_per_atom": 0.48, "dimensions_of_bonding": 3, "is_polar": true, "nearest_neighbours_Å": {"Nb–Mn": 2.65, "Ta–Mn": 2.65, "Nb–Cr": 2.67}, "neighbours": {"Ta": "4 Mn at 2.65 Å, 4 Cr at 2.67 Å, 2 Nb at 3.05 and 3.12 Å and 4 Ta at 3.07 Å", "Nb": "4 Mn at 2.65 Å, 4 Cr at 2.67 Å, 2 Ta at 3.05 and 3.12 Å and 4 Nb at 3.07 Å", "Cr": "4 Nb at 2.67 Å, 4 Ta at 2.67 Å, 4 Cr at 3.07 Å and 2 Mn at 3.08 Å", "Mn": "4 Ta at 2.65 Å, 4 Nb at 2.65 Å, 4 Mn at 3.07 Å and 2 Cr at 3.08 Å"}, "lowest_mixture_of_other_formulas": [{"formula": "TaMn", "space_group": "Pm-3m", "share_of_atoms": 0.5, "formation_energy_eV_per_atom": -0.131, "structure_is_by_analogy": true}, {"formula": "Cr", "share_of_atoms": 0.25}, {"formula": "Nb", "share_of_atoms": 0.25}], "energy_above_that_mixture_meV_per_atom": 96}, "notes_on_the_results": {"notes": ["The formation energy is relative to bcc Ta, bcc Nb, antiferromagnetic bcc Cr and antiferromagnetic δ-Mn (lower in r²SCAN than its usual form)."]}, "run_times": {"relaxation_and_ground_state": ["The learned potential PET-OMat, first guess at the structure, which DFT may not use (4 atoms): 7 s on 4 vCPUs (AMD EPYC).", "r²SCAN single point, 17 runs: from 8 s (4 atoms, 144 k-points, spin-polarised) to 60 s (8 atoms, 400 k-points, spin-polarised, light settings) on 4 vCPUs (AMD EPYC), summing to 8.3 min.", "r²SCAN single point, 2 runs (spin-polarised): 21 s (8 atoms, 1,800 k-points) and 34 s (16 atoms, 256 k-points, light settings) on 16 vCPUs (AMD EPYC).", "r²SCAN relaxation (4 atoms, 648 k-points, spin-polarised, 5 steps): 19 s on 4 vCPUs (AMD EPYC).", "r²SCAN relaxation, 5 runs (spin-polarised): from 13 s (8 atoms, 256 k-points, 8 steps) to 34 s (8 atoms, 1,800 k-points, 5 steps) on 16 vCPUs (AMD EPYC), summing to 1.8 min.", "r²SCAN single point, 8 runs (spin-polarised, light settings): from 29 s (4 atoms, 720 k-points) to 1.7 min (8 atoms, 400 k-points) on 4 vCPUs (AMD EPYC), summing to 7.1 min.", "r²SCAN single point with band energies (4 atoms, 3,600 k-points, bands at 325 k-points, spin-polarised): 16 s on 16 vCPUs (AMD EPYC).", "r²SCAN single point with density of states (4 atoms, 2,744 k-points, spin-polarised): 16 s on 16 vCPUs (AMD EPYC).", "r²SCAN+SOC single point with density of states (4 atoms, 2,744 k-points): 34 s on 16 vCPUs (AMD EPYC).", "Together these used 2.1 vCPU-hours."]}}